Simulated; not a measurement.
{"formula": "Y3Fe5O12", "space_group": "Ia-3d", "property": "the elastic constants, and the bulk, shear and Young's moduli, in a hybrid", "method": {"name": "small strains in a hybrid, starting from the crystal as relaxed in r²SCANh", "program": "dft", "run_in": "r²SCANh", "as_run": ["The DFT code strained the relaxed crystal in r²SCANh. Its stresses aren't corrected for its coarse k-mesh, since r²SCAN may not hold this insulator's state."], "in_general": "The crystal is strained slightly along each independent direction, in the hybrid that relaxed it and its own magnetic order. Each cell's atoms are relaxed on a coarse k-mesh, and r²SCAN's change of stress on a fine one corrects for that, except in a magnetic or correlated insulator, or where a strain nearly closes r²SCAN's gap. The moduli are Hill's means at 0 K. The DFT code relaxes the crystal and each strained cell's atoms, and gives the stresses. Our own scripts combine them and fit the constants."}, "notes": ["The DFT code strained the relaxed crystal in r²SCANh. Its stresses aren't corrected for its coarse k-mesh, since r²SCAN may not hold this insulator's state."], "values": {"bulk_modulus_in_GPa": 170, "shear_modulus_in_GPa": 79, "Young's_modulus_in_GPa": 206}, "structure": {"cell": {"a": 12.345}, "sites": [["Y", "24c", 0.125, 0, 0.25], ["Fe", "16a", 0, 0, 0], ["Fe", "24d", 0.375, 0, 0.25], ["O", "96h", 0.0271, 0.0566, 0.6506]], "relaxed_in": "r²SCANh", "starting_structure": "a measured one from the Crystallography Open Database"}, "notes_on_the_results": {"notes": ["Elastic constants in GPa (atoms relaxed under strains of about 1%): C₁₁ = 277, C₁₂ = 116, C₄₄ = 78.3.", "A polycrystal, by Hill's mean: bulk modulus 170 GPa, shear modulus 79.2 GPa, Young's modulus 206 GPa, Poisson's ratio 0.30."]}, "run_times": {"this_calculation": ["r²SCANh relaxation in a fixed cell for the elastic constants, 3 runs (80 atoms, 2 k-points, spin-polarised): from 22 min (2 steps) to 29 min (7 steps) on 32 vCPUs (Intel Xeon), summing to 79 min."]}}